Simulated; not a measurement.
{"formula": "CeOF", "space_group": "P4/nmm", "property": "effective masses", "method": {"name": "r²SCAN+U without spin–orbit coupling or phonons, as the bare bands' conductivity masses, averaged over each edge's carriers at 300 K", "program": "The DFT code and BoltzTraP2 26.3.1"}, "notes": ["A carrier's mass is the harmonic mean over directions.", "The distance to the next band is the least at one k-point, among the states within 0.1 eV of the edge.", "The masses are averaged over magnetic domains.", "A density-of-states mass is that of one band with both spins which would hold as many carriers.", "The moments are held in their order, which a real crystal may have lost at 300 K. Another order, even of nearly the same energy, can halve or double a heavy mass.", "Values are capped at 50 mₑ. A heavier mass is only rough, and the interpolation's noise can make it far too light.", "These masses can depend strongly on the U, and with the same U two codes differed by a quarter in one of our tests. Real carriers in such a crystal may hop as small polarons, which are left out.", "Coordinates of k are in the reciprocal axes of the conventional cell.", "The remaining notes are on the crystal's structure and ground state.", "In our tests on UO₂, CeO₂ and CeF₃, the gap in r²SCAN+U was about 1 to 3 eV too narrow (against the measured gaps in Chen and Kaltsoyannis, J. Phys. Chem. C 126, 11426, 2022; Lukens et al., Chemical Science, 2023; and Itoh et al., Journal of Luminescence, 2009).", "r²SCAN+U can choose the wrong magnetic order, or give one to a crystal that really has none."], "caution": "Some of these results are doubtful; see the notes after them.", "structure": {"origin_choice": 2, "cell": {"a": 4.034, "c": 5.77}, "sites": [["Ce", "2c", 0.25, 0.25, 0.215], ["O", "2a", 0.75, 0.25, 0], ["F", "2b", 0.75, 0.25, 0.5]], "relaxed_in": "r²SCAN+U (U = 1 eV on Ce)", "starting_structure": "a calculated one from the Materials Project"}, "values": {"electron_mass_mₑ": 13, "electron_masses_by_direction_mₑ": {"in the ab plane": 11, "along c": 19}, "electron_density_of_states_mass_mₑ": 9.7, "effective_density_of_conduction_states_at_300_K_per_cm3": 7.6e+20, "conduction_bottom_at": "A", "distance_to_the_next_conduction_band_of_its_spin_eV": 0.0, "distance_to_the_conduction_bottom_of_the_other_spin_eV": 0.44, "hole_mass_mₑ": 21, "hole_masses_by_direction_mₑ": {"in the ab plane": 14, "along c": "over 50"}, "hole_density_of_states_mass_mₑ": 11, "effective_density_of_valence_states_at_300_K_per_cm3": 9.7e+20, "valence_top_at": "Z", "distance_to_the_next_valence_band_of_its_spin_eV": 0.01, "distance_to_the_valence_top_of_the_other_spin_eV": "over 3"}, "ground_state": {"method": "r²SCAN+U", "program": "dft", "energy_above_hull_meV_per_atom": 0, "magnetic_order": "ferromagnetic", "kind_of_order_is_decided_in_this_method": false}, "notes_on_the_results": {"notes": ["Holes, whose edge lies at Z: 14.5 mₑ in the ab plane and 370 along c, with a harmonic mean of 21.3. Their density-of-states mass, that of one band with both spins which would hold as many carriers as all their valleys do, is 11.5 mₑ. At the edge's own wavevector, the next band of its spin lies 0.13 eV lower. Among the states within 0.1 eV of the edge, that vertical distance falls to about 0.01 eV. The other spin's edge lies about 3.05 eV lower.", "HSE06 puts the conduction bottom near k = (0.33, 0.33, 0.5), so the electrons' masses may differ from these.", "HSE06 puts the valence top at M, so the holes' masses may differ from these.", "The gap of these bands, 1.67 eV, is well under HSE06's, 3.88, so their edges may be other states than the real ones, or have other shapes.", "The conduction band may be cerium's 4f, which r²SCAN misplaces.", "The remaining notes are on the crystal's structure and ground state.", "The magnetic order is undecided, since the lowest states are too close to rank with confidence.", "An order of the f orbitals shifts atoms by up to 0.04 Å, which is averaged out in the structure that is given."], "on_the_method": {"known_error": "We have no test on magnets or on bands as narrow as its electrons' and holes', whose masses depend strongly on the functional and the U, and whose real carriers often hop as small polarons."}}, "run_times": {"this_property": ["r²SCAN+U single point with band energies (6 atoms, 512 k-points, bands at 93 k-points, spin-polarised): 3.5 min on 4 vCPUs (Intel Xeon).", "r²SCAN+U single point with band energies, 3 runs (6 atoms, 512 k-points, spin-polarised): from 26 s (bands at 217 k-points) to 54 s (bands at 320 k-points) on 16 vCPUs, summing to 1.8 min.", "BoltzTraP2, band interpolation and Boltzmann transport (6 atoms, 9 bands, 270 irreducible k-points): 7 s on 4 vCPUs (AMD EPYC).", "Together these used 43 vCPU-minutes."]}}